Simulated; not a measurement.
{"material": "HfO2 with Al on 12.5% of the cation sites and compensating vacancies on 3.12% of the O sites, with the dopants filling adjacent cation planes in turn, normal to the polar phase's b axis, stress-free", "series": ["HfO2 with 4 Al on cation sites and 2 anion vacancies, in a cell of 32 formula units, stress-free: the dopants' arrangement changes", "HfO2 with 2n Al on cation sites and n anion vacancies, in a cell of 32 formula units, with the dopants filling adjacent cation planes in turn, normal to the polar phase's b axis, stress-free: the number n changes", "HfO2 with 4 X on cation sites and 2 anion vacancies, in a cell of 32 formula units, with the dopants filling adjacent cation planes in turn, normal to the polar phase's b axis, stress-free: the element X changes"], "method": "Plane-wave PAW DFT in our DFT code, with static nuclei, in a neutral periodic cell of 32 formula units, Hf28Al4O62. Structures were searched with the learned potential PET-MAD, which also proposed the steps, and relaxed on r²SCAN+rVV10's forces at the k-point (¼, ¼, ¼). Values in r²SCAN, PBEsol and LDA are each relaxed again in that functional, on its own lattice, and HSE06's are single points on the r²SCAN+rVV10 structures. Energies, gaps and charges are taken on four k-points that include Γ, after a search for lower electronic states, which also tries spin in the main method, and in the others if the gap is narrow. A gap is between the last filled and the first empty level there, a defect's included. The smooth cutoff is centred at 570 eV, or 510 eV in HSE06. The cell's edges are free and its angles held. The polar phase's long axis is a, its polar and spacer layers alternate along b, and its polar axis is c. Space groups are those of the pure oxides. The starting state was tested for a plateau by relaxing its atoms further, towards 0.001 eV/Å, and then its cell if they moved, and any fall of over 0.5 meV per formula unit was kept. The reversed states and any minimum on a route weren't tested so. Coordinations are Hoppe's effective ones, with their weighted bond lengths. The dopants' and vacancies' sites aren't searched again in the reversed state, so it can differ in energy. Uniform reversal is a climbing elastic band on which the rows of anions along c are held in step, as is the ions' net shift along a and b. The atoms are otherwise free. A barrier is its top over the starting state. That top wasn't tested for a second unstable direction, so a lower way may lie beside it. The polarisation is half the charge that a reversal moves along c, by Berry phases. Those phases, and the images' and the reversed state's energies, are at (¼, ¼, ¼). The steepest slope is the field along c at which the band's own path would run downhill throughout. Nothing is relaxed in a field, so it only estimates the intrinsic coercive field. Real films switch by nuclei and moving walls, at lower fields. The free path holds no atoms, and its barrier depends on the cell's size. It was searched with PET-MAD, on which its way between the saddles rests. The other methods have only the saddle that is highest in the main one.", "known_errors": ["The checks against measurements give mean differences, for r²SCAN+rVV10 unless another method is named. Our marks were set beforehand. A value's is in brackets, and changes between compositions or stresses have to be within 50% of their size, with 80% going the right way.", "The polarisation by the tetragonal route, against spontaneous ones inferred from Y-doped HfO2 films: 12% off on 3 values (mark 20%). This met our marks.", "That polarisation, against √3 times the remanent one of (111) HfO2 films with Ce, Y or Zr: 2.1 times as large on 5 values (mark 20%); the changes are 46% off; 2 of 2 go the right way. This missed our marks. A remanent value counts only the part of a film that is polar and switches.", "The steepest slope of a uniform reversal's energy against its polarisation, on the route where it's least, against the coercive fields along c of (111) HfO2 films with Ce, Y or Zr: 7.7 times as large on 5 values (mark 50%). This missed our marks. Films switch by nuclei and moving walls.", "Barriers have no measured values. Other dopants weren't checked, nor the effects of vacancies or strain.", "VASP's r²SCAN+rVV10 differs by 4% on 22 barriers (of 74 meV per formula unit on average).", "In undoped crystals, on 24 barriers (of 106 meV per formula unit on average), the differences from the RPA are 5% for r²SCAN+rVV10, 7% for r²SCAN, 5% for PBEsol, 9% for LDA and 12% for HSE06.", "The free path is searched twice, the second time harder, and the lower sound one is kept. ", "Our DFT code warns that the Berry phases' mesh is coarse, but 2×2×4 k-points changed 15 polarisations by 0.3% at most.", "Another quasi-random arrangement of the dopants changed 48 uniform barriers by 11% on average, and 37 meV per formula unit at most."], "doubts": ["Some of these results are doubtful; see the notes after them."], "starting_state": {"r²SCAN+rVV10": {"a_b_c_A": [5.212, 4.959, 5.036], "volume_per_cation_site_A3": 32.54, "by_element": {"Al": {"coordination": 4.8, "bond_A": 1.865, "bader_charge_e": 2.59}, "Hf": {"coordination": 6.6, "bond_A": 2.121, "bader_charge_e": 2.73}, "O": {"coordination": 3.2, "bond_A": 2.079, "bader_charge_e": -1.4}}, "mean_anion_shifts_from_fluorite_A": {"tetragonal_along_a": 0.361, "polar_along_c": 0.239, "antipolar_along_c": 0.313}}, "gap_eV": {"r²SCAN+rVV10": 4.45, "HSE06": 5.63}}, "uniform_reversal": {"by the tetragonal structure": {"motion": "The threefold oxygens go back through their fluorite sites, and the same layers end polar.", "barrier_meV_per_formula_unit": {"r²SCAN+rVV10": 77.3, "r²SCAN": 72.1, "PBEsol": 71.6, "LDA": 75.5, "HSE06": 68.9}, "polarisation_uC_per_cm2": {"r²SCAN+rVV10": 42.1, "r²SCAN": 40.0, "PBEsol": 42.5, "LDA": 45.1}, "steepest_slope_as_a_field_there_and_back_MV_per_cm": {"r²SCAN+rVV10": [31.9, 14.6], "r²SCAN": [31.4, 14.2], "PBEsol": [28.3, 14.2], "LDA": [28.3, 14.3]}, "reversed_state's_energy_meV_per_formula_unit": {"r²SCAN+rVV10": 52.9, "r²SCAN": 49.7, "PBEsol": 47.2, "LDA": 50.5}, "r²SCAN+rVV10": {"tetragonal_minimum": "a distorted one, in which only 62% of the Hf and Zr that could have eight bonds keep them", "anions'_mean_travel_against_the_cations_A": 0.454, "effective_charge_of_an_anion_over_that_travel_e": -1.95, "images": {"charge_switched_uC_per_cm2": [0.0, 3.8, 8.5, 14.5, 20.7, 31.6, 41.8, 45.3, 51.8, 61.9, 70.7, 78.7, 84.3], "energy_meV_per_formula_unit": [0.0, 16.4, 40.2, 45.9, 51.7, 32.6, 14.6, 28.2, 50.9, 69.6, 77.3, 65.2, 52.9], "largest_force_left_eV_per_A": 0.04}}, "top": {"r²SCAN+rVV10": {"a_b_c_A": [5.221, 5.01, 5.033], "volume_per_cation_site_A3": 32.91, "by_element": {"Al": {"coordination": 4.5, "bond_A": 1.847, "bader_charge_e": 2.58}, "Hf": {"coordination": 6.2, "bond_A": 2.11, "bader_charge_e": 2.73}, "O": {"coordination": 3.0, "bond_A": 2.067, "bader_charge_e": -1.4}}, "mean_anion_shifts_from_fluorite_A": {"tetragonal_along_a": 0.359, "polar_along_c": -0.138, "antipolar_along_c": -0.16}}, "gap_eV": {"r²SCAN+rVV10": 4.24, "HSE06": 5.41}}}, "with the layers changing roles": {"motion": "The spacer layers turn polar as the polar ones turn into spacers. Halfway is the Pbcn structure, or the tetragonal one where the antipolar shift vanishes.", "barrier_meV_per_formula_unit": {"r²SCAN+rVV10": 83.8, "r²SCAN": 63.6, "PBEsol": 83.3, "HSE06": 56.1}, "HSE06_along_the_band": {"about": "The r²SCAN+rVV10 top is image 10, where the start is 0. HSE06 was run on each inner image whose r²SCAN+rVV10 energy over the start is positive and exceeds 80% of HSE06's at that top, and its highest counts as its top. Its own path wasn't relaxed.", "energy_by_image_meV_per_formula_unit": {"4": 42.0, "5": 53.4, "6": 56.1, "7": 54.2, "8": 51.8, "9": 40.3, "10": 47.9, "11": 50.6, "12": 42.5, "13": 29.8}}, "another_way": "In r²SCAN+rVV10 this band keeps an antipolar shift halfway, as the Pbcn structure does. A second band to the same state, begun by the tetragonal structure, has a barrier of 60.9 meV per formula unit. So this route's other values aren't for the lowest way to that state. It's also under the other routes' barriers to reversal.", "polarisation_uC_per_cm2": {"r²SCAN+rVV10": 52.5, "r²SCAN": 50.6, "PBEsol": 52.8, "LDA": 55.2}, "steepest_slope_as_a_field_there_and_back_MV_per_cm": {"r²SCAN+rVV10": [12.8, 11.8], "r²SCAN": [10.9, 11.1], "PBEsol": [12.5, 11.6]}, "reversed_state's_energy_meV_per_formula_unit": {"r²SCAN+rVV10": -0.1, "r²SCAN": -0.1, "PBEsol": -0.1, "LDA": -0.1}, "no_field": "In LDA the band takes another way, or is too irregular for one.", "antipolar_shift_near_halfway_A": {"r²SCAN+rVV10": 0.35, "r²SCAN": 0.37, "PBEsol": 0.35, "LDA": 0.1}, "r²SCAN+rVV10": {"anions'_mean_travel_against_the_cations_A": 0.558, "effective_charge_of_an_anion_over_that_travel_e": -1.97, "images": {"charge_switched_uC_per_cm2": [0.0, 5.1, 10.9, 18.0, 26.1, 32.6, 38.3, 42.6, 45.0, 54.5, 57.8, 68.6, 76.0, 84.2, 92.2, 99.0, 105.0], "energy_meV_per_formula_unit": [0.0, 6.9, 20.2, 37.1, 57.2, 73.2, 80.7, 83.4, 83.7, 81.2, 83.8, 75.1, 60.3, 41.8, 22.8, 7.4, -0.1], "largest_force_left_eV_per_A": 0.07}}, "top": {"r²SCAN+rVV10": {"a_b_c_A": [5.488, 4.909, 5.096], "volume_per_cation_site_A3": 34.32, "by_element": {"Al": {"coordination": 4.6, "bond_A": 1.847, "bader_charge_e": 2.58}, "Hf": {"coordination": 5.7, "bond_A": 2.08, "bader_charge_e": 2.73}, "O": {"coordination": 2.8, "bond_A": 2.039, "bader_charge_e": -1.4}}, "mean_anion_shifts_from_fluorite_A": {"tetragonal_along_a": 0.481, "polar_along_c": -0.072, "antipolar_along_c": 0.361}}, "gap_eV": {"r²SCAN+rVV10": 4.17, "HSE06": 5.29}}}, "across the cation planes": {"motion": "The threefold oxygens go on through a plane of cations, by the Pbcm structure. That moves charge the opposite way to the other two routes.", "barrier_meV_per_formula_unit": {"r²SCAN+rVV10": 183.0, "r²SCAN": 201.4, "PBEsol": 178.9, "LDA": 172.6, "HSE06": 210.2}, "polarisation_uC_per_cm2": {"r²SCAN+rVV10": 74.9, "r²SCAN": 74.8, "PBEsol": 74.5, "LDA": 74.2}, "steepest_slope_as_a_field_there_and_back_MV_per_cm": {"r²SCAN+rVV10": [17.8, 27.9], "r²SCAN": [19.0, 28.3], "PBEsol": [17.8, 27.8], "LDA": [17.7, 29.0]}, "reversed_state's_energy_meV_per_formula_unit": {"r²SCAN+rVV10": 1.5, "r²SCAN": 0.8, "PBEsol": 1.6, "LDA": 0.9}, "r²SCAN+rVV10": {"anions'_mean_travel_against_the_cations_A": 0.773, "effective_charge_of_an_anion_over_that_travel_e": -2.03, "images": {"charge_switched_uC_per_cm2": [0.0, 8.6, 19.3, 34.5, 54.1, 76.9, 99.8, 118.6, 132.1, 140.7, 149.7], "energy_meV_per_formula_unit": [0.0, 15.0, 44.7, 97.5, 157.6, 182.8, 160.6, 119.4, 72.6, 23.4, 1.5], "largest_force_left_eV_per_A": 0.05}}, "top": {"r²SCAN+rVV10": {"a_b_c_A": [5.254, 4.927, 4.901], "volume_per_cation_site_A3": 31.72, "by_element": {"Al": {"coordination": 4.6, "bond_A": 1.85, "bader_charge_e": 2.58}, "Hf": {"coordination": 6.2, "bond_A": 2.115, "bader_charge_e": 2.71}, "O": {"coordination": 3.0, "bond_A": 2.063, "bader_charge_e": -1.39}}, "mean_anion_shifts_from_fluorite_A": {"tetragonal_along_a": 0.381, "polar_along_c": 0.613, "antipolar_along_c": 0.646}}, "gap_eV": {"r²SCAN+rVV10": 4.42, "HSE06": 5.51}}}}, "easiest_uniform_route": {"r²SCAN+rVV10": "with the layers changing roles", "r²SCAN": "with the layers changing roles", "note": "r²SCAN+rVV10 counts the second band with the layers changing roles. The other methods have only the first bands."}, "lowest_free_path_found": {"search": "PET-MAD relaxed 14 paths, towards 3 reversed states. The one that was kept, by its r²SCAN+rVV10 top, began as the route with the layers changing roles, taken as a moving front. It has 3 high summits in PET-MAD, of which r²SCAN+rVV10 refined 2. No path began from the second, lower band with the layers changing roles, which might have led to a lower one.", "barrier_meV_per_formula_unit": {"r²SCAN+rVV10": 23.0, "r²SCAN": 20.8, "PBEsol": 22.0, "LDA": 22.7, "HSE06": 19.0}, "r²SCAN+rVV10": {"barrier_eV_per_cell": 0.74, "barrier_over_the_lowest_uniform_one": 0.38, "rows_of_oxygen_at_the_top": {"under a fifth of the way": 7, "on their way": 9, "over four fifths of the way": 0}}, "top": {"r²SCAN+rVV10": {"a_b_c_A": [5.218, 4.959, 5.051], "volume_per_cation_site_A3": 32.68, "by_element": {"Al": {"coordination": 4.6, "bond_A": 1.852, "bader_charge_e": 2.58}, "Hf": {"coordination": 6.4, "bond_A": 2.116, "bader_charge_e": 2.73}, "O": {"coordination": 3.1, "bond_A": 2.072, "bader_charge_e": -1.4}}, "mean_anion_shifts_from_fluorite_A": {"tetragonal_along_a": 0.344, "polar_along_c": 0.107, "antipolar_along_c": 0.257}}, "gap_eV": {"r²SCAN+rVV10": 4.47, "HSE06": 5.62}}}, "changes": {"from": "HfO2 with Al on 12.5% of the cation sites and compensating vacancies on 3.12% of the O sites, stress-free", "the barrier to uniform reversal across the cation planes, in meV per formula unit": {"r²SCAN+rVV10": 4.8, "r²SCAN": 4.4, "PBEsol": 5.4, "LDA": 11.1, "HSE06": -4.8, "methods_agree_on_the_sign": "no", "note": "In the other case a lower cell wasn't counted."}, "the barrier on the lowest free path found, in meV per formula unit": {"r²SCAN+rVV10": -49.5, "r²SCAN": -59.3, "PBEsol": -47.2, "HSE06": -68.0, "methods_agree_on_the_sign": "yes among these, but there is no value in LDA", "note": "In the other case a lower cell wasn't counted. Its record lists a further doubt on this. The two paths lead to different reversed states, by different routes, which the methods can rank differently."}, "the polarisation that reverses across the cation planes, in μC/cm²": {"r²SCAN+rVV10": -8.3, "r²SCAN": -11.0, "PBEsol": -8.1, "LDA": -7.5, "methods_agree_on_the_sign": "yes", "note": "In the other case a lower cell wasn't counted."}}, "r²SCAN+rVV10_structure_at_the_top_by_the_tetragonal_structure": {"cell_A": [[10.442, 0.0, 0.0], [0.0, 10.02, 0.0], [0.0, 0.0, 10.067]], "fractional_positions": {"Al": "0.9733 0.9973 0.0295; 0.9732 0.0393 0.4943; 0.2879 0.9711 0.7870; 0.7900 0.9908 0.7709", "Hf": "0.0120 0.2425 0.2738; 0.9958 0.2408 0.7882; 0.9856 0.5072 0.0330; 0.9985 0.4968 0.5243; 0.0114 0.7550 0.2758; 0.9924 0.7516 0.7827; 0.2675 0.0008 0.2759; 0.2276 0.2353 0.0226; 0.2558 0.2614 0.5070; 0.2612 0.5085 0.2636; 0.2505 0.5131 0.7798; 0.2288 0.7586 0.0154; 0.2574 0.7431 0.5151; 0.4907 0.0050 0.0237; 0.4909 0.0061 0.5312; 0.5148 0.2404 0.2745; 0.4971 0.2488 0.7786; 0.4887 0.5036 0.0231; 0.4904 0.5051 0.5282; 0.5198 0.7389 0.2769; 0.5192 0.7450 0.7772; 0.7647 0.0059 0.2753; 0.7354 0.2440 0.0159; 0.7299 0.2401 0.5320; 0.7640 0.5067 0.2782; 0.7642 0.5023 0.7807; 0.7380 0.7585 0.0235; 0.7438 0.7419 0.5319", "O": "0.1566 0.1325 0.1841; 0.1141 0.1189 0.4377; 0.0711 0.1257 0.9381; 0.0795 0.3611 0.1218; 0.1682 0.3598 0.3610; 0.0901 0.3406 0.6186; 0.1613 0.3549 0.8658; 0.1444 0.6285 0.1507; 0.1153 0.6145 0.4032; 0.1425 0.6506 0.6525; 0.1012 0.6178 0.9018; 0.0783 0.8714 0.1065; 0.1744 0.8500 0.3628; 0.1666 0.8600 0.8416; 0.3974 0.1403 0.1407; 0.3662 0.1305 0.3934; 0.3924 0.1503 0.6392; 0.3273 0.1194 0.8851; 0.3251 0.3994 0.1071; 0.4127 0.3818 0.3774; 0.3245 0.4173 0.6140; 0.4089 0.4018 0.8617; 0.3990 0.6366 0.1492; 0.3675 0.6283 0.3949; 0.3984 0.6492 0.6446; 0.3540 0.6418 0.8977; 0.3322 0.8974 0.1154; 0.4225 0.8840 0.3799; 0.3069 0.9149 0.6184; 0.4208 0.8918 0.8658; 0.6488 0.1131 0.1463; 0.6100 0.1056 0.3966; 0.6649 0.0893 0.6495; 0.5820 0.1355 0.9088; 0.5777 0.3587 0.1240; 0.6707 0.3509 0.3716; 0.5778 0.3462 0.6182; 0.6548 0.3687 0.8748; 0.6488 0.6188 0.1490; 0.6139 0.6066 0.3995; 0.6461 0.6039 0.6493; 0.6111 0.6213 0.9019; 0.5842 0.8607 0.1257; 0.6827 0.8496 0.3711; 0.5772 0.8450 0.6122; 0.6728 0.8752 0.8676; 0.9014 0.1287 0.1427; 0.8611 0.1455 0.4032; 0.9475 0.0931 0.6560; 0.8269 0.1446 0.8685; 0.8270 0.3947 0.1197; 0.9233 0.4019 0.3664; 0.8393 0.3681 0.6339; 0.9107 0.3967 0.8795; 0.8958 0.6364 0.1570; 0.8661 0.6423 0.4059; 0.9004 0.6124 0.6575; 0.8575 0.6452 0.9014; 0.8389 0.8915 0.1284; 0.9325 0.9108 0.3799; 0.8503 0.8610 0.6488; 0.9171 0.9070 0.8839"}}, "notes_on_the_results": {"doubts": ["On the route with the layers changing roles, in r²SCAN+rVV10, r²SCAN, PBEsol and LDA, an atom ends on another site than its own, as when it fills a vacancy. That hop is part of the route's energies and of the charge that it moves.", "In LDA the band with the layers changing roles settled on another way than in r²SCAN+rVV10, so its top (59.9 meV per formula unit) isn't counted as this route's barrier.", "On the route across the cation planes, in r²SCAN, an atom ends on another site than its own, as when it fills a vacancy. That hop is part of the route's energies and of the charge that it moves."]}, "run_times": ["tighter r²SCAN+rVV10 relaxations of the phases in our DFT code, 5 runs (94 atoms): 61 to 137 s each on 8 vCPUs (AMD EPYC, Intel Xeon).", "one route's r²SCAN+rVV10 relaxations and elastic bands in our DFT code, with starts and steps from PET-MAD, 5 runs (94 atoms): 757 to 4,821 s each on 8 vCPUs (AMD EPYC, Intel Xeon).", "a search for paths with PET-MAD, and its r²SCAN+rVV10 saddles in our DFT code, 2 runs (94 atoms): 1,448 to 2,091 s each on 16 vCPUs (AMD EPYC, Intel Xeon).", "r²SCAN+rVV10 single points in our DFT code, with a search for lower electronic states and Bader charges (94 atoms): 1,552 s on 8 vCPUs (AMD EPYC).", "the phases, bands and saddle relaxed again in r²SCAN, in our DFT code, with steps from PET-MAD (94 atoms): 2,199 s on 8 vCPUs (AMD EPYC).", "tighter r²SCAN relaxations of the phases in our DFT code (94 atoms): 546 s on 8 vCPUs (Intel Xeon).", "r²SCAN single points in our DFT code, with a search for lower electronic states (94 atoms): 817 s on 8 vCPUs (AMD EPYC).", "the phases, bands and saddle relaxed again in PBEsol, in our DFT code, with steps from PET-MAD (94 atoms): 1,828 s on 8 vCPUs (AMD EPYC).", "tighter PBEsol relaxations of the phases in our DFT code (94 atoms): 317 s on 8 vCPUs (AMD EPYC).", "PBEsol single points in our DFT code, with a search for lower electronic states (94 atoms): 264 s on 8 vCPUs (Intel Xeon).", "the phases, bands and saddle relaxed again in LDA, in our DFT code, with steps from PET-MAD (94 atoms): 6,580 s on 8 vCPUs (Intel Xeon).", "tighter LDA relaxations of the phases in our DFT code (94 atoms): 150 s on 8 vCPUs (AMD EPYC).", "LDA single points in our DFT code, with a search for lower electronic states (94 atoms): 288 s on 8 vCPUs (Intel Xeon).", "HSE06 single points in our DFT code, with a search for lower electronic states (94 atoms): 1,994 s on 16 vCPUs (AMD EPYC 9R45).", "r²SCAN+rVV10 single points in our DFT code, with a search for lower electronic states and Berry phases (94 atoms): 3,001 s on 8 vCPUs (Intel Xeon).", "r²SCAN single points in our DFT code, with a search for lower electronic states and Berry phases (94 atoms): 3,368 s on 8 vCPUs (Intel Xeon).", "PBEsol single points in our DFT code, with a search for lower electronic states and Berry phases (94 atoms): 774 s on 8 vCPUs (AMD EPYC).", "LDA single points in our DFT code, with a search for lower electronic states and Berry phases (94 atoms): 806 s on 8 vCPUs (Intel Xeon).", "r²SCAN+rVV10 single points in our DFT code, with a search for lower electronic states (94 atoms): 448 s on 8 vCPUs (Intel Xeon).", "HSE06 single points in our DFT code, with a search for lower electronic states (94 atoms): 87 s on one H100."]}